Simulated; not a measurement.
{"formula": "Y2Rh2Si3", "space_group": "Cmcm", "property": "band gap", "method": {"name": "HSE06, without phonons or spin–orbit coupling", "program": "dft", "known_error": "In our tests HSE06 closed several narrow gaps, of up to 0.3 eV, and an optical one of 0.75 eV. A zero can also be false where the real crystal has a lower symmetry."}, "values": {"band_gap_eV": 0.0}, "structure": {"cell": {"a": 4.072, "b": 17.447, "c": 6.906}, "sites": [["Y", "4c", 0, 0.0566, 0.25], ["Y", "4c", 0, 0.8426, 0.25], ["Rh", "8f", 0, 0.3087, 0.5492], ["Si", "4c", 0, 0.2242, 0.25], ["Si", "8f", 0, 0.4386, 0.072]], "relaxed_in": "r²SCAN", "starting_structure": "a calculated one from the Alexandria database"}, "ground_state": {"method": "r²SCAN", "program": "dft", "energy_above_hull_meV_per_atom": 96, "band_gap_eV": 0.0, "magnetic_order": "none"}, "run_times": {"this_property": ["HSE06 single point with band energies (14 atoms, 80 k-points, bands at 8 k-points): 62 s on 16 vCPUs (Intel Xeon)."]}}